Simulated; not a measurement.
{"formula": "HfO2", "space_group": "P4_2/nmc", "property": "point defect", "of": {"defect": "Eu on Hf's site"}, "method": {"name": "HSE06 supercell at one k-point, with the atoms held where r²SCAN left them after a search in PBEsol, and corrected for its size", "program": "VASP 6.6.1, with our DFT code for the band gap and the permittivities, and pydefect 0.10.1 for the correction", "known_error": "Levels of a 4f shell weren't checked against measurement, but in r²SCAN Eu's lay 1.1 and 2.9 eV nearer the valence band, in two crystals, than an empirical model of spectra puts them."}, "notes": ["Charges from +3 to −3 were calculated, in a supercell of 60 atoms whose images lie 9.5 Å apart. There, at one k-point, VASP relaxed 25 defect structures with PBEsol, and then, with r²SCAN, the best at each charge that the defect held. A relaxation stops, often at its first step in the second functional, once it is predicted to gain under 4 meV more in the first or 8 meV in the second, and that gain is counted. One that runs out of steps may have up to 50 meV left. The size correction (after Kumagai and Oba) uses a static permittivity of 17 to 176 by axis.", "VASP then ran HSE06 on seven of the defect's structures and on the perfect cell, with the atoms held. Those are the states that were stable in r²SCAN or might become so, and the hybrid hasn't tested any other charge. The valence-band top is the perfect cell's highest level, moved by r²SCAN's step from its k-point to the true top, and the gap of 6.4 eV is HSE06's by our DFT code. These values leave out spin–orbit coupling, which hardly changes the ground state's gap.", "Each charge's spin was set by Hund's rule.", "The remaining notes are on the crystal's structure and ground state.", "The gap in r²SCAN is typically 20 to 30% too narrow, by our tests."], "caution": "Some of these results are doubtful; see the notes after them.", "values": {"stable_charges": null, "transition_levels": null}, "structure": {"origin_choice": 2, "cell": {"a": 3.577, "c": 5.202}, "sites": [["Hf", "2a", 0.75, 0.25, 0.75], ["O", "4d", 0.25, 0.25, 0.0539]], "relaxed_in": "r²SCAN", "starting_structure": "a calculated one from the Materials Project"}, "ground_state": {"method": "r²SCAN", "program": "our DFT code", "energy_above_hull_meV_per_atom": 48, "magnetic_order": "none"}, "notes_on_the_results": {"notes": ["Its levels in HSE06 aren't settled, since not every run finished soundly.", "Counting from the valence-band top, the study from r²SCAN's energies, in the same gap, has (+3/0) at 0.01 eV; (0/−1) at 0.98 eV; (−1/−2) at 4.15 eV; (−2/−3) at 5.76 eV. Not all of that study's levels are settled.", "These further numbers aren't settled. By HSE06's own states, at −2 and −3, (−2/−3) lies 0.50 eV below the conduction-band bottom.", "The remaining notes are on the crystal's structure and ground state.", "The crystal lies 48 meV per atom above another structure of this formula, a measured one (COD 1528988) in space group P2_1/c."]}, "run_times": {"this_property": ["Our DFT code, r²SCAN single point (6 atoms, 150 k-points): 2 s on 4 vCPUs (AMD EPYC).", "Our DFT code, HSE06 single point with band energies (6 atoms, 72 k-points, bands at 3 k-points): 36 s on 16 vCPUs (Intel Xeon).", "Our DFT code, r²SCAN single point with band energies (6 atoms, 256 k-points, bands at 4 k-points): 5 s on 4 vCPUs (Intel Xeon).", "Our DFT code, r²SCAN DFPT Γ-point phonons, permittivity and Born charges with their ground state (6 atoms, 150 k-points, 600-point k-mesh for the field's response in a reduced basis): 3.4 min on 4 vCPUs (Intel Xeon).", "pydefect, finite-size charge corrections, 30 runs: 2 to 3 s each on 4 vCPUs (AMD EPYC), summing to 75 s.", "Its runs, timed or not, include those on the perfect crystal, and the semilocal search for the defect's structures."]}}